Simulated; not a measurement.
{"property": "local vibrational modes of a defect", "host": "germanium", "formula": "Ge", "defect": "B on a site of Ge paired with P on a site of Ge", "symbol": "B_Ge–P_Ge", "charge": "0", "space_group_of_the_host": "Fd-3m", "series": ["Local modes of B on a site of Ge paired with another defect, in germanium", "Local modes of B_Ge–P_Ge in germanium, by charge", "Local modes of B_Ge–P_Ge(0) across hosts"], "method": "Every value is calculated by DFT, and not measured, in the plane-wave PAW program VASP 6.6.1, and is in the meta-GGA r²SCAN unless it's under another method's name. The cell has 64 sites, on the measured lattice (at 298 K, doi:10.1107/S0021889875010965), with a shifted 2×2×2 k-mesh, a cutoff of 500 eV and the PAW files B_GW, Ge_d and P_GW. Each run began with a rough one in PBEsol. The form and spin that it starts from were the lowest at this charge in HSE06, in a search of many sites, shapes and spins in our DFT code, on an earlier build, in which this charge is stable for some Fermi levels. That leaves out states whose carrier spreads into the host's bands. Such a search misses a lower form in about 4% of cases. r²SCAN relaxed that start, and moved each light atom (P#2 and B#1) by ±0.02 Å along three axes. The other force constants began as the perfect supercell's in r²SCAN, with guessed springs for new bonds. Those that a local mode needs were then calculated, by further moves along it, until at least 95% of it lay along calculated moves. That analysis is by our own code. To compare methods, r²SCAN, the screened hybrid HSE06 and the GGAs PBEsol and RPBE were each set to relax the defect in a cell of 64 sites with one k-point, and to move it there along the highest of those modes, up to three (only the highest of a degenerate set), allowing for a small change in their shape. All keep that one lattice. Each method's own would change its values. There is no dispersion term, spin–orbit coupling, temperature or zero-point expansion of the lattice.", "lab_check": "For modes of heavier atoms, r²SCAN passed a check against 45 measured lines in semiconductors, with none in an oxide. It found no mode for one. Its harmonic values of the rest were 2.0% off on average and 9% at worst, and its changes between defects in one host were 8% off, with the right sign in 269 of the 270 that were over 3%. HSE06 was about 2% off, and PBEsol and RPBE 3 to 4% too low. Over both H and heavier atoms, 45 isotope shifts were 4.6% off. Most of the measured lines were read in abstracts, reviews and tables, and no mode in a gap of the host's bands was among them.", "known_error": "No larger cell was tried in this host. In silicon, a cell of this size with this k-mesh mostly gave wavenumbers up to 3% lower than one of 216 sites, and another structure for H beside Pt or Ag. Harder PAW files at 950 eV changed 115 defects' modes by 0.5% on average and 7% at most. Moving every atom changed three defects' by at most 0.2%. A mode near a band's edge can count as local in one cell and not in another, and one can be missed if it's weakly localised, above all in a gap, or if it lies mostly on a displaced neighbour. Under 1,000 cm⁻¹ HSE06's values, which come from its forces, are now and then rough. ", "definitions": "A local mode here lies outside the perfect crystal's phonon bands (over 1% above their top, or in a gap and 2.5% clear of them), and has at least 30% of its kinetic energy on the light atoms and their neighbours. The defect's other atoms may have modes of their own, which are given apart, and only where they were calculated and lie over 2% above the bands. The point group is that of the atoms within about 3 Å of the defect, to 0.05 Å. Modes that it makes degenerate are given as one, at their mean, since the cell's shape and its k-points can split them, and can lower the point group too. Wavenumbers are harmonic unless they're called anharmonic, and are for each element's commonest isotope. Whether a mode shows in infrared absorption or Raman scattering isn't calculated. A light atom's force constants and own wavenumbers are with every other atom held, along its three principal axes, and aren't lines of a spectrum. Its quartiles are those of the wavenumbers among which its kinetic energy along that axis is shared once all atoms move. Inside the host's bands these are rough, since they rest mostly on the perfect crystal's force constants, and are no sharp lines. A small v is a vacancy.", "structure_in_r²SCAN": {"shape": "One B lies on a 4-fold site of Ge, with 1 P at 2.07 Å and 3 Ge at 2.18 Å. One P lies on a 4-fold site of Ge, with 1 B at 2.07 Å and 3 Ge at 2.46 Å. Those two atoms are 2.07 Å apart.", "point_group": "C3v", "atoms_Å": {"B#1": "0.000 0.000 0.000", "P#2": "-1.197 -1.197 1.197", "Ge#3": "-1.201 1.290 -1.290", "Ge#4": "1.289 1.290 1.201", "Ge#5": "1.289 -1.201 -1.290", "Ge#6": "0.048 -2.695 2.695", "Ge#7": "-2.694 -2.694 -0.048", "Ge#8": "-2.694 0.048 2.695"}, "largest_force_left_eV/Å": 0.002}, "electrons_in_r²SCAN": {"net_spin_μB": 0, "least_gap_within_one_spin_at_the_k_point_eV": 0.81, "energies_of_other_net_spins_above_it_unrelaxed_with_64_sites_and_one_k_point_eV": {"2 μB": 0.76}}, "top_of_the_host's_phonon_bands_in_r²SCAN": "297 cm⁻¹, from the force constants of a perfect cell of 216 sites.", "local_modes": [{"r²SCAN_wavenumber_cm⁻¹": 522, "degeneracy": 2, "split_in_this_cell_into_cm⁻¹": [522, 522], "lies": "76% above the host's phonon bands", "shares_of_its_kinetic_energy": {"B#1": 0.92, "P#2": 0.03}, "isotopes_in_r²SCAN": [{"change": "¹⁰B in place of ¹¹B at B#1", "wavenumber_cm⁻¹": 545, "shift_cm⁻¹": 23.3}], "by_method_with_64_sites_and_one_k_point_cm⁻¹": {"r²SCAN": 531, "HSE06": 548, "PBEsol": 527, "RPBE": 539}, "methods'_range_as_%_of_their_mean": 3.9}, {"r²SCAN_wavenumber_cm⁻¹": 501, "degeneracy": 1, "lies": "69% above the host's phonon bands", "motion": "It mainly stretches P#2–B#1.", "shares_of_its_kinetic_energy": {"B#1": 0.87, "P#2": 0.1}, "moves_for_a_longest_of_1": {"B#1": "0.58 0.58 -0.58", "P#2": "-0.12 -0.12 0.12"}, "changes_of_bonds_with_those_moves": {"B#1–P#2": 1.21, "B#1–Ge#4": -0.4, "B#1–Ge#3": -0.39, "B#1–Ge#5": -0.39}, "direction_of_B#1's_move": "0° from a ⟨111⟩ direction", "isotopes_in_r²SCAN": [{"change": "¹⁰B in place of ¹¹B at B#1", "wavenumber_cm⁻¹": 522, "shift_cm⁻¹": 21.3}], "by_method_with_64_sites_and_one_k_point_cm⁻¹": {"r²SCAN": 490, "HSE06": 509, "PBEsol": 508, "RPBE": 522}, "methods'_range_as_%_of_their_mean": 6.3}, {"r²SCAN_wavenumber_cm⁻¹": 324, "degeneracy": 2, "split_in_this_cell_into_cm⁻¹": [324, 324], "lies": "9% above the host's phonon bands", "shares_of_its_kinetic_energy": {"P#2": 0.76, "Ge#6": 0.05, "Ge#7": 0.05, "Ge#8": 0.05}, "by_method_with_64_sites_and_one_k_point_cm⁻¹": {"r²SCAN": 327, "HSE06": 339, "PBEsol": 322, "RPBE": 331}, "methods'_range_as_%_of_their_mean": 5.3}, {"r²SCAN_wavenumber_cm⁻¹": 307, "degeneracy": 1, "lies": "3% above the host's phonon bands", "shares_of_its_kinetic_energy": {"P#2": 0.53, "Ge#6": 0.06, "Ge#7": 0.06, "Ge#8": 0.06, "B#1": 0.04, "Ge#3": 0.03, "Ge#5": 0.03, "Ge#4": 0.03}, "moves_for_a_longest_of_1": {"B#1": "0.28 0.28 -0.28", "P#2": "0.57 0.58 -0.58", "Ge#3": "0.02 -0.11 0.11", "Ge#4": "-0.11 -0.11 -0.02", "Ge#5": "-0.11 0.02 0.11", "Ge#6": "-0.06 -0.15 0.15", "Ge#7": "-0.14 -0.14 0.06", "Ge#8": "-0.14 -0.06 0.14"}, "changes_of_bonds_with_those_moves": {"B#1–P#2": -0.51, "P#2–Ge#7": 0.55, "P#2–Ge#6": 0.56, "P#2–Ge#8": 0.55, "B#1–Ge#4": -0.32, "B#1–Ge#3": -0.32, "B#1–Ge#5": -0.32}, "direction_of_P#2's_move": "0° from a ⟨111⟩ direction", "isotopes_in_r²SCAN": [{"change": "¹⁰B in place of ¹¹B at B#1", "wavenumber_cm⁻¹": 307, "shift_cm⁻¹": 0.6}]}], "light_atoms_in_r²SCAN": [{"atom": "P#2", "neighbours_Å": {"B#1": 2.073, "Ge#7": 2.457, "Ge#6": 2.457, "Ge#8": 2.457}, "principal_axes": [{"axis": "0.84 -0.44 0.33", "force_constant_eV/Å²": 10.7, "own_wavenumber_cm⁻¹": 307, "quartiles_cm⁻¹": [320, 320, 320]}, {"axis": "0.07 0.69 0.72", "force_constant_eV/Å²": 10.7, "own_wavenumber_cm⁻¹": 307, "quartiles_cm⁻¹": [320, 320, 320]}, {"axis": "0.54 0.58 -0.61", "force_constant_eV/Å²": 10.5, "own_wavenumber_cm⁻¹": 304, "quartiles_cm⁻¹": [260, 310, 310]}]}, {"atom": "B#1", "neighbours_Å": {"P#2": 2.073, "Ge#4": 2.184, "Ge#3": 2.184, "Ge#5": 2.184}, "principal_axes": [{"axis": "0.22 0.57 0.79", "force_constant_eV/Å²": 10.3, "own_wavenumber_cm⁻¹": 504, "quartiles_cm⁻¹": [520, 520, 520]}, {"axis": "0.79 -0.59 0.20", "force_constant_eV/Å²": 10.3, "own_wavenumber_cm⁻¹": 503, "quartiles_cm⁻¹": [520, 520, 520]}, {"axis": "0.58 0.58 -0.57", "force_constant_eV/Å²": 9.12, "own_wavenumber_cm⁻¹": 475, "quartiles_cm⁻¹": [500, 500, 500]}]}], "bonds_by_method_with_64_sites_and_one_k_point_Å": {"B#1–P#2": {"r²SCAN": 2.076, "HSE06": 2.074, "PBEsol": 2.057, "RPBE": 2.053}}, "host_crystal": {"primitive_cell_Å": ["0.0000 2.8289 -2.8289", "-2.8285 -2.8288 0.0000", "0.0000 2.8289 2.8289"], "supercell_matrices": {"64 sites": [[2, 4, 2], [2, 0, 2], [2, 0, -2]]}}, "run_times": ["r²SCAN relaxation, force constants and local modes, in VASP, in the small cell, on a 2×2×2 k-mesh (64 atoms): 5,814 s on 32 vCPUs (AMD EPYC).", "r²SCAN relaxation and displacements, in VASP, in the small cell (64 atoms): 1,146 s on 16 vCPUs (Intel Xeon).", "HSE06 relaxation and displacements, in VASP, in the small cell (64 atoms): 2,650 s on 32 vCPUs (Intel Xeon).", "PBEsol relaxation and displacements, in VASP, in the small cell (64 atoms): 627 s on 16 vCPUs (AMD EPYC).", "RPBE relaxation and displacements, in VASP, in the small cell (64 atoms): 644 s on 16 vCPUs (AMD EPYC).", "r²SCAN single point at another spin, in VASP, in the small cell (64 atoms): 129 s on 32 vCPUs (AMD EPYC)."]}